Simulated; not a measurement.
{"material": "amorphous Ti₀.₆Ga₀.₄O₁.₁N₀.₄₇ on GaN", "family": "amorphous insulators on GaN and silicon carbide", "design": {"channel": "GaN", "host": "Ti", "guest": "Ga", "share": 0.4, "nitrogen": 0.3}, "what": "one periodic stack of amorphous Ti₀.₆Ga₀.₄O₁.₁N₀.₄₇ and GaN(0001), with two interfaces", "formula": "Ga139Ti29H18N145O58", "method": "Quenched from the melt with the learned potential PET-MAD, and partly relaxed in r²SCAN with the channel's inner planes held. The barriers use this stack's line-up, HSE06 edges for the channel, and dielectric-dependent PBE0 edges for the vibrating glass. The channel is two mirrored halves, whose backs are capped with hydrogen and face each other across a gap.", "check_against_measurements": {"summary": "Barriers for holes were compared with 18 photoemission values from three groups, mostly of simple oxides on GaN. A change of insulator within one group's values was 0.63 eV off, against 1.03 eV for predicting no change, but among the metal oxides alone it was hardly better than predicting no change. Barriers for electrons failed the same check (1.6 eV off, no better than no change), and oxynitrides, the interface's own dipole and the other properties are unchecked.", "properties": {"barrier for holes": {"bar": "missed, with an error in a change of 0.63 eV, where 0.5 was allowed and predicting no change gives 1.03", "least_change_taken_as_resolved": "0.65 eV"}}, "failed": {"barrier for electrons": "an error in a change of 1.63 eV, against a bar of 0.50 and 1.60 for predicting no change"}}, "known_limit": "Against 12 measured cases on GaN and SiC, ten of this method's conduction edges were within about 0.8 eV, as often high as low. MgO's was about 3 eV too low, and that of an oxide of Al and Ti 1.5 eV too high. So a change in the barrier for electrons between insulators was no better than predicting none.", "caveats": ["By our own rule, a cell is partly crystallised if its cations' strongest Bragg peak is over half a perfect crystal's. Glassy ones have 0.15 to 0.4 of it, and some lie between.", "The hybrid's gaps of these glasses can miss those of real films by about 2 eV either way. Silica's is 9.9 eV against a measured 8.9 (Afanas'ev and Stesmans, 2000), and MgO's barriers on GaN are 2.3 eV for holes and 0.1 for electrons, against a measured 1.2 and 2.8 (Supardan and colleagues, 2019)."], "against_photoemission": "This very pair wasn't compared. In the check's TiO₂ on GaN, the insulator's conduction edge over the channel's valence edge is 0.53 eV above one group's measured value, and the barrier for holes is 0.34 eV above one group's measured value. Nitrogen moves the valence edge, and this design may miss by another amount.", "quench_ps": 13.8, "partly_crystallised": false, "strongest_bragg_peak_of_the_cations": 0.339, "barriers_ev": {"electrons": 0.842, "holes": -0.356}, "r2scan_gap_at_one_k_point_ev": 1.617, "largest_force_left_ev_angstrom": 0.607, "structure_from_learned_potential": {"lattice_angstrom": [[9.567, 5.524, 0.0], [-9.567, 5.524, 0.0], [0.0, 0.0, 46.374]], "sites_fractional": [["Ga", 0.9976, 0.5033, 0.6045], ["Ga", 0.1681, 0.8361, 0.6025], ["Ga", 0.0026, 0.0036, 0.6065], ["Ga", 0.169, 0.335, 0.6058], ["Ga", 0.3311, 0.6688, 0.6048], ["Ga", 0.3315, 0.1652, 0.6031], ["Ga", 0.4986, 0.5052, 0.6053], ["Ga", 0.667, 0.8357, 0.6044], ["Ga", 0.5023, 0.003, 0.6051], ["Ga", 0.6634, 0.334, 0.6052], ["Ga", 0.8304, 0.6681, 0.6058], ["Ga", 0.8347, 0.1729, 0.6064], ["N", 0.1653, 0.6676, 0.5908], ["N", 0.3353, 0.0011, 0.5901], ["N", 0.1657, 0.1678, 0.591], ["N", 0.3326, 0.5031, 0.5911], ["N", 0.4992, 0.8342, 0.5917], ["N", 0.498, 0.3366, 0.5913], ["N", 0.6659, 0.6686, 0.591], ["N", 0.835, 0.0045, 0.5921], ["N", 0.6682, 0.1702, 0.591], ["N", 0.8301, 0.5017, 0.5913], ["N", 0.9982, 0.8347, 0.5915], ["N", 0.0021, 0.3376, 0.5919], ["Ga", 0.1665, 0.6663, 0.5486], ["Ga", 0.3342, 0.0004, 0.5484], ["Ga", 0.166, 0.1667, 0.549], ["Ga", 0.3332, 0.5, 0.5491], ["Ga", 0.4999, 0.8335, 0.5492], ["Ga", 0.5002, 0.3342, 0.5491], ["Ga", 0.6666, 0.6666, 0.549], ["Ga", 0.834, 0.0011, 0.5496], ["Ga", 0.6673, 0.1673, 0.5491], ["Ga", 0.8327, 0.5002, 0.5491], ["Ga", 0.9991, 0.8336, 0.5492], ["Ga", 0.0002, 0.3335, 0.5495], ["N", 0.0, 0.5, 0.5352], ["N", 0.1667, 0.8333, 0.5352], ["N", 0.0, 0.0, 0.5352], ["N", 0.1667, 0.3333, 0.5352], ["N", 0.3333, 0.6667, 0.5352], ["N", 0.3333, 0.1667, 0.5352], ["N", 0.5, 0.5, 0.5352], ["N", 0.6667, 0.8333, 0.5352], ["N", 0.5, 0.0, 0.5352], ["N", 0.6667, 0.3333, 0.5352], ["N", 0.8333, 0.6667, 0.5352], ["N", 0.8333, 0.1667, 0.5352], ["Ga", 0.0, 0.5, 0.493], ["Ga", 0.1667, 0.8333, 0.493], ["Ga", 0.0, 0.0, 0.493], ["Ga", 0.1667, 0.3333, 0.493], ["Ga", 0.3333, 0.6667, 0.493], ["Ga", 0.3333, 0.1667, 0.493], ["Ga", 0.5, 0.5, 0.493], ["Ga", 0.6667, 0.8333, 0.493], ["Ga", 0.5, 0.0, 0.493], ["Ga", 0.6667, 0.3333, 0.493], ["Ga", 0.8333, 0.6667, 0.493], ["Ga", 0.8333, 0.1667, 0.493], ["N", 0.1667, 0.6667, 0.4792], ["N", 0.3333, 1.0, 0.4792], ["N", 0.1667, 0.1667, 0.4792], ["N", 0.3333, 0.5, 0.4792], ["N", 0.5, 0.8333, 0.4792], ["N", 0.5, 0.3333, 0.4792], ["N", 0.6667, 0.6667, 0.4792], ["N", 0.8333, 1.0, 0.4792], ["N", 0.6667, 0.1667, 0.4792], ["N", 0.8333, 0.5, 0.4792], ["N", 0.0, 0.8333, 0.4792], ["N", 1.0, 0.3333, 0.4792], ["Ga", 0.1667, 0.6667, 0.437], ["Ga", 0.3333, 1.0, 0.437], ["Ga", 0.1667, 0.1667, 0.437], ["Ga", 0.3333, 0.5, 0.437], ["Ga", 0.5, 0.8333, 0.437], ["Ga", 0.5, 0.3333, 0.437], ["Ga", 0.6667, 0.6667, 0.437], ["Ga", 0.8333, 1.0, 0.437], ["Ga", 0.6667, 0.1667, 0.437], ["Ga", 0.8333, 0.5, 0.437], ["Ga", 0.0, 0.8333, 0.437], ["Ga", 1.0, 0.3333, 0.437], ["N", 0.0, 0.5, 0.4232], ["N", 0.1667, 0.8333, 0.4232], ["N", 0.0, 0.0, 0.4232], ["N", 0.1667, 0.3333, 0.4232], ["N", 0.3333, 0.6667, 0.4232], ["N", 0.3333, 0.1667, 0.4232], ["N", 0.5, 0.5, 0.4232], ["N", 0.6667, 0.8333, 0.4232], ["N", 0.5, 0.0, 0.4232], ["N", 0.6667, 0.3333, 0.4232], ["N", 0.8333, 0.6667, 0.4232], ["N", 0.8333, 0.1667, 0.4232], ["Ga", 0.0, 0.5, 0.381], ["Ga", 0.1667, 0.8333, 0.381], ["Ga", 0.0, 0.0, 0.381], ["Ga", 0.1667, 0.3333, 0.381], ["Ga", 0.3333, 0.6667, 0.381], ["Ga", 0.3333, 0.1667, 0.381], ["Ga", 0.5, 0.5, 0.381], ["Ga", 0.6667, 0.8333, 0.381], ["Ga", 0.5, 0.0, 0.381], ["Ga", 0.6667, 0.3333, 0.381], ["Ga", 0.8333, 0.6667, 0.381], ["Ga", 0.8333, 0.1667, 0.381], ["N", 0.1667, 0.6667, 0.3672], ["N", 0.3333, 1.0, 0.3672], ["N", 0.1667, 0.1667, 0.3672], ["N", 0.3333, 0.5, 0.3672], ["N", 0.5, 0.8333, 0.3672], ["N", 0.5, 0.3333, 0.3672], ["N", 0.6667, 0.6667, 0.3672], ["N", 0.8333, 1.0, 0.3672], ["N", 0.6667, 0.1667, 0.3672], ["N", 0.8333, 0.5, 0.3672], ["N", 0.0, 0.8333, 0.3672], ["N", 1.0, 0.3333, 0.3672], ["H", 0.3333, 1.0, 0.3452], ["H", 0.1667, 0.1667, 0.3452], ["H", 0.3333, 0.5, 0.3452], ["H", 0.5, 0.8333, 0.3452], ["H", 0.6667, 0.6667, 0.3452], ["H", 0.6667, 0.1667, 0.3452], ["H", 0.8333, 0.5, 0.3452], ["H", 0.0, 0.8333, 0.3452], ["H", 1.0, 0.3333, 0.3452], ["Ga", 0.0061, 0.5, 0.9995], ["Ga", 0.1662, 0.8323, 0.0002], ["Ga", 0.9973, 0.9991, 0.9987], ["Ga", 0.1719, 0.3344, 0.9991], ["Ga", 0.3348, 0.6661, 0.0004], ["Ga", 0.3284, 0.1588, 0.0031], ["Ga", 0.4984, 0.5003, 0.9984], ["Ga", 0.6671, 0.8375, 0.9998], ["Ga", 0.4985, 0.997, 0.9997], ["Ga", 0.6663, 0.3325, 0.0069], ["Ga", 0.8332, 0.6684, 0.0002], ["Ga", 0.84, 0.1698, 0.0009], ["N", 0.1678, 0.6672, 0.0139], ["N", 0.3336, 0.9956, 0.0151], ["N", 0.1629, 0.1643, 0.014], ["N", 0.3348, 0.5005, 0.0143], ["N", 0.4995, 0.8332, 0.0143], ["N", 0.499, 0.3324, 0.014], ["N", 0.6652, 0.6669, 0.0126], ["N", 0.8344, 0.001, 0.0143], ["N", 0.6677, 0.1651, 0.013], ["N", 0.8359, 0.5001, 0.0128], ["N", 0.0003, 0.8344, 0.0138], ["N", 0.0048, 0.3356, 0.0144], ["Ga", 0.1674, 0.667, 0.0559], ["Ga", 0.3333, 0.9986, 0.0566], ["Ga", 0.1647, 0.1663, 0.056], ["Ga", 0.3331, 0.4999, 0.0559], ["Ga", 0.4998, 0.8329, 0.056], ["Ga", 0.4985, 0.3339, 0.0568], ["Ga", 0.666, 0.6668, 0.0554], ["Ga", 0.8339, 0.9997, 0.056], ["Ga", 0.6667, 0.1644, 0.0566], ["Ga", 0.836, 0.502, 0.0564], ["Ga", 0.0008, 0.8346, 0.0558], ["Ga", 0.0015, 0.334, 0.056], ["N", 0.0, 0.5, 0.0698], ["N", 0.1667, 0.8333, 0.0698], ["N", 0.0, 0.0, 0.0698], ["N", 0.1667, 0.3333, 0.0698], ["N", 0.3333, 0.6667, 0.0698], ["N", 0.3333, 0.1667, 0.0698], ["N", 0.5, 0.5, 0.0698], ["N", 0.6667, 0.8333, 0.0698], ["N", 0.5, 0.0, 0.0698], ["N", 0.6667, 0.3333, 0.0698], ["N", 0.8333, 0.6667, 0.0698], ["N", 0.8333, 0.1667, 0.0698], ["Ga", 0.0, 0.5, 0.112], ["Ga", 0.1667, 0.8333, 0.112], ["Ga", 0.0, 0.0, 0.112], ["Ga", 0.1667, 0.3333, 0.112], ["Ga", 0.3333, 0.6667, 0.112], ["Ga", 0.3333, 0.1667, 0.112], ["Ga", 0.5, 0.5, 0.112], ["Ga", 0.6667, 0.8333, 0.112], ["Ga", 0.5, 0.0, 0.112], ["Ga", 0.6667, 0.3333, 0.112], ["Ga", 0.8333, 0.6667, 0.112], ["Ga", 0.8333, 0.1667, 0.112], ["N", 0.1667, 0.6667, 0.1258], ["N", 0.3333, 1.0, 0.1258], ["N", 0.1667, 0.1667, 0.1258], ["N", 0.3333, 0.5, 0.1258], ["N", 0.5, 0.8333, 0.1258], ["N", 0.5, 0.3333, 0.1258], ["N", 0.6667, 0.6667, 0.1258], ["N", 0.8333, 1.0, 0.1258], ["N", 0.6667, 0.1667, 0.1258], ["N", 0.8333, 0.5, 0.1258], ["N", 0.0, 0.8333, 0.1258], ["N", 1.0, 0.3333, 0.1258], ["Ga", 0.1667, 0.6667, 0.168], ["Ga", 0.3333, 1.0, 0.168], ["Ga", 0.1667, 0.1667, 0.168], ["Ga", 0.3333, 0.5, 0.168], ["Ga", 0.5, 0.8333, 0.168], ["Ga", 0.5, 0.3333, 0.168], ["Ga", 0.6667, 0.6667, 0.168], ["Ga", 0.8333, 1.0, 0.168], ["Ga", 0.6667, 0.1667, 0.168], ["Ga", 0.8333, 0.5, 0.168], ["Ga", 0.0, 0.8333, 0.168], ["Ga", 1.0, 0.3333, 0.168], ["N", 0.0, 0.5, 0.1818], ["N", 0.1667, 0.8333, 0.1818], ["N", 0.0, 0.0, 0.1818], ["N", 0.1667, 0.3333, 0.1818], ["N", 0.3333, 0.6667, 0.1818], ["N", 0.3333, 0.1667, 0.1818], ["N", 0.5, 0.5, 0.1818], ["N", 0.6667, 0.8333, 0.1818], ["N", 0.5, 0.0, 0.1818], ["N", 0.6667, 0.3333, 0.1818], ["N", 0.8333, 0.6667, 0.1818], ["N", 0.8333, 0.1667, 0.1818], ["Ga", 0.0, 0.5, 0.224], ["Ga", 0.1667, 0.8333, 0.224], ["Ga", 0.0, 0.0, 0.224], ["Ga", 0.1667, 0.3333, 0.224], ["Ga", 0.3333, 0.6667, 0.224], ["Ga", 0.3333, 0.1667, 0.224], ["Ga", 0.5, 0.5, 0.224], ["Ga", 0.6667, 0.8333, 0.224], ["Ga", 0.5, 0.0, 0.224], ["Ga", 0.6667, 0.3333, 0.224], ["Ga", 0.8333, 0.6667, 0.224], ["Ga", 0.8333, 0.1667, 0.224], ["N", 0.1667, 0.6667, 0.2378], ["N", 0.3333, 1.0, 0.2378], ["N", 0.1667, 0.1667, 0.2378], ["N", 0.3333, 0.5, 0.2378], ["N", 0.5, 0.8333, 0.2378], ["N", 0.5, 0.3333, 0.2378], ["N", 0.6667, 0.6667, 0.2378], ["N", 0.8333, 1.0, 0.2378], ["N", 0.6667, 0.1667, 0.2378], ["N", 0.8333, 0.5, 0.2378], ["N", 0.0, 0.8333, 0.2378], ["N", 1.0, 0.3333, 0.2378], ["H", 0.3333, 1.0, 0.2598], ["H", 0.1667, 0.1667, 0.2598], ["H", 0.3333, 0.5, 0.2598], ["H", 0.5, 0.8333, 0.2598], ["H", 0.6667, 0.6667, 0.2598], ["H", 0.6667, 0.1667, 0.2598], ["H", 0.8333, 0.5, 0.2598], ["H", 0.0, 0.8333, 0.2598], ["H", 1.0, 0.3333, 0.2598], ["O", 0.7342, 0.1749, 0.7018], ["N", 0.0364, 0.2038, 0.6955], ["Ga", 0.9938, 0.1887, 0.8752], ["Ti", 0.3611, 0.1688, 0.7203], ["N", 0.7956, 0.9528, 0.6992], ["O", 0.0601, 0.8446, 0.7947], ["Ga", 0.4528, 0.1103, 0.7763], ["N", 0.475, 0.5262, 0.7595], ["N", 0.3122, 0.0053, 0.745], ["O", 0.55, 0.9444, 0.8514], ["O", 0.5292, 0.4878, 0.8632], ["O", 0.2932, 0.8306, 0.6915], ["Ga", 0.1801, 0.5352, 0.8728], ["Ti", 0.3198, 0.9758, 0.9386], ["O", 0.6778, 0.966, 0.9121], ["N", 0.1183, 0.8733, 0.8566], ["O", 0.0002, 0.3516, 0.7951], ["N", 0.7925, 0.484, 0.7594], ["Ti", 0.6498, 0.1701, 0.6656], ["N", 0.9554, 0.5765, 0.8003], ["Ti", 0.1652, 0.6758, 0.9344], ["Ti", 0.6218, 0.9801, 0.7743], ["O", 0.3587, 0.3083, 0.6899], ["O", 0.3023, 0.1204, 0.7971], ["Ti", 0.9783, 0.8132, 0.9402], ["O", 0.8486, 0.6775, 0.9607], ["Ti", 0.5057, 0.8453, 0.9341], ["N", 0.5062, 0.0171, 0.6457], ["O", 0.6852, 0.5851, 0.8104], ["O", 0.4803, 0.989, 0.9597], ["Ti", 0.1668, 0.8714, 0.7215], ["O", 0.0298, 0.8879, 0.7425], ["Ga", 0.9261, 0.1611, 0.7863], ["Ti", 0.721, 0.8299, 0.7284], ["O", 0.3074, 0.1282, 0.9641], ["O", 0.133, 0.5057, 0.6853], ["O", 0.8592, 0.6612, 0.8583], ["N", 0.179, 0.335, 0.6471], ["O", 0.0606, 0.6773, 0.7453], ["Ti", 0.3694, 0.5342, 0.9334], ["O", 0.4845, 0.1385, 0.6898], ["O", 0.8193, 0.1342, 0.8609], ["Ti", 0.3489, 0.9954, 0.6676], ["O", 0.057, 0.0641, 0.8684], ["N", 0.356, 0.6151, 0.8536], ["O", 0.3809, 0.5456, 0.7023], ["O", 0.2588, 0.7683, 0.8202], ["Ga", 0.0152, 0.324, 0.6661], ["Ti", 0.7326, 0.3351, 0.7312], ["N", 0.6551, 0.3381, 0.6473], ["N", 0.1581, 0.8262, 0.9585], ["O", 0.8007, 0.4399, 0.6992], ["O", 0.3567, 0.3837, 0.9074], ["O", 0.1722, 0.84, 0.643], ["O", 0.0114, 0.6595, 0.9142], ["N", 0.202, 0.0246, 0.6943], ["O", 0.9869, 0.5162, 0.6449], ["N", 0.4662, 0.4702, 0.9584], ["Ga", 0.6843, 0.6414, 0.8492], ["O", 0.5576, 0.8191, 0.7412], ["O", 0.8993, 0.8368, 0.9078], ["N", 0.8278, 0.6707, 0.6483], ["O", 0.3341, 0.1594, 0.6434], ["Ti", 0.5276, 0.3413, 0.8884], ["N", 0.7545, 0.0502, 0.8023], ["O", 0.6656, 0.8837, 0.9617], ["O", 0.9185, 0.3372, 0.7401], ["Ti", 0.3782, 0.3276, 0.7815], ["Ti", 0.9314, 0.8583, 0.8695], ["Ti", 0.3645, 0.2922, 0.9417], ["Ti", 0.0244, 0.4954, 0.763], ["O", 0.0384, 0.498, 0.9601], ["O", 0.491, 0.2539, 0.9237], ["Ti", 0.0455, 0.3406, 0.9411], ["O", 0.0309, 0.7209, 0.6885], ["Ti", 0.2208, 0.0472, 0.8723], ["O", 0.3477, 0.6721, 0.9598], ["O", 0.7787, 0.753, 0.7609], ["N", 0.0057, 0.0013, 0.6488], ["N", 0.7564, 0.8308, 0.8562], ["O", 0.2092, 0.5632, 0.7597], ["N", 0.1876, 0.3338, 0.9578], ["O", 0.1497, 0.3498, 0.8637], ["N", 0.515, 0.7636, 0.7944], ["O", 0.4937, 0.691, 0.9154], ["O", 0.6533, 0.6536, 0.7043], ["Ga", 0.4289, 0.7805, 0.8293], ["O", 0.1774, 0.5118, 0.9143], ["Ga", 0.8307, 0.0252, 0.9401], ["Ti", 0.3182, 0.5091, 0.6656], ["O", 0.5397, 0.3141, 0.787], ["Ga", 0.8239, 0.5046, 0.6626], ["Ga", 0.6208, 0.671, 0.7849], ["O", 0.7137, 0.4114, 0.8876], ["Ti", 0.1567, 0.6701, 0.6716], ["N", 0.2771, 0.2278, 0.749], ["Ga", 0.8363, 0.0041, 0.6603], ["Ga", 0.6723, 0.1107, 0.8294], ["Ti", 0.1572, 0.1645, 0.6748], ["Ga", 0.006, 0.8332, 0.6607], ["O", 0.9699, 0.1847, 0.9145], ["O", 0.5483, 0.3466, 0.7257], ["N", 0.0237, 0.5337, 0.858], ["N", 0.4935, 0.5117, 0.6476], ["Ti", 0.4922, 0.4844, 0.7206], ["O", 0.0521, 0.1052, 0.7868], ["O", 0.7447, 0.3083, 0.8228], ["Ti", 0.7287, 0.4434, 0.7966], ["N", 0.8346, 0.177, 0.6483], ["Ti", 0.8659, 0.1384, 0.717], ["Ti", 0.0936, 0.745, 0.8257], ["Ti", 0.3426, 0.4445, 0.851], ["Ga", 0.6631, 0.6713, 0.6626], ["Ga", 0.9437, 0.4249, 0.8249], ["O", 0.8735, 0.1892, 0.9617], ["O", 0.9605, 0.9682, 0.9583], ["Ga", 0.6936, 0.9449, 0.8724], ["O", 0.4056, 0.1944, 0.8658], ["N", 0.3306, 0.8296, 0.9184], ["Ti", 0.9411, 0.711, 0.7668], ["O", 0.332, 0.3957, 0.8136], ["O", 0.3066, 0.653, 0.6454], ["O", 0.8161, 0.0405, 0.7513], ["O", 0.6833, 0.8348, 0.6448], ["O", 0.6219, 0.1529, 0.7546], ["Ga", 0.3971, 0.654, 0.7621], ["Ti", 0.1533, 0.0379, 0.7719], ["Ga", 0.8965, 0.5494, 0.883], ["O", 0.22, 0.0169, 0.9111], ["O", 0.505, 0.014, 0.8007], ["Ga", 0.4807, 0.3317, 0.6583]]}, "structure_after_r2scan": {"lattice_angstrom": [[9.567, 5.524, 0.0], [-9.567, 5.524, 0.0], [0.0, 0.0, 46.374]], "sites_fractional": [["Ga", 0.0021, 0.5046, 0.6039], ["Ga", 0.1718, 0.8357, 0.6022], ["Ga", 0.0053, 0.002, 0.6072], ["Ga", 0.1722, 0.3331, 0.6066], ["Ga", 0.334, 0.6667, 0.6052], ["Ga", 0.3348, 0.1641, 0.6037], ["Ga", 0.5007, 0.5023, 0.6055], ["Ga", 0.67, 0.8349, 0.6045], ["Ga", 0.5059, 0.0018, 0.605], ["Ga", 0.6667, 0.3328, 0.6053], ["Ga", 0.833, 0.6667, 0.605], ["Ga", 0.8391, 0.1716, 0.6067], ["N", 0.1702, 0.6681, 0.5904], ["N", 0.3392, 0.001, 0.59], ["N", 0.1684, 0.166, 0.5913], ["N", 0.3348, 0.5012, 0.5912], ["N", 0.5017, 0.8324, 0.5917], ["N", 0.5009, 0.335, 0.5913], ["N", 0.6675, 0.6673, 0.5909], ["N", 0.8384, 0.0034, 0.5921], ["N", 0.6723, 0.1695, 0.5911], ["N", 0.8328, 0.5001, 0.5909], ["N", 0.0016, 0.8344, 0.5914], ["N", 0.0058, 0.3374, 0.5922], ["Ga", 0.1673, 0.6665, 0.5486], ["Ga", 0.3347, 0.0006, 0.5485], ["Ga", 0.1663, 0.1665, 0.5494], ["Ga", 0.3333, 0.4998, 0.5494], ["Ga", 0.5, 0.8331, 0.5493], ["Ga", 0.5004, 0.334, 0.5492], ["Ga", 0.6665, 0.6665, 0.5491], ["Ga", 0.8345, 0.001, 0.5498], ["Ga", 0.6679, 0.1673, 0.5493], ["Ga", 0.8328, 0.4999, 0.5491], ["Ga", 0.9995, 0.8339, 0.5493], ["Ga", 0.0008, 0.3334, 0.5498], ["N", 0.0, 0.5, 0.5352], ["N", 0.1667, 0.8333, 0.5352], ["N", 0.0, 0.0, 0.5352], ["N", 0.1667, 0.3333, 0.5352], ["N", 0.3333, 0.6667, 0.5352], ["N", 0.3333, 0.1667, 0.5352], ["N", 0.5, 0.5, 0.5352], ["N", 0.6667, 0.8333, 0.5352], ["N", 0.5, 0.0, 0.5352], ["N", 0.6667, 0.3333, 0.5352], ["N", 0.8333, 0.6667, 0.5352], ["N", 0.8333, 0.1667, 0.5352], ["Ga", 0.0, 0.5, 0.493], ["Ga", 0.1667, 0.8333, 0.493], ["Ga", 0.0, 0.0, 0.493], ["Ga", 0.1667, 0.3333, 0.493], ["Ga", 0.3333, 0.6667, 0.493], ["Ga", 0.3333, 0.1667, 0.493], ["Ga", 0.5, 0.5, 0.493], ["Ga", 0.6667, 0.8333, 0.493], ["Ga", 0.5, 0.0, 0.493], ["Ga", 0.6667, 0.3333, 0.493], ["Ga", 0.8333, 0.6667, 0.493], ["Ga", 0.8333, 0.1667, 0.493], ["N", 0.1667, 0.6667, 0.4792], ["N", 0.3333, 1.0, 0.4792], ["N", 0.1667, 0.1667, 0.4792], ["N", 0.3333, 0.5, 0.4792], ["N", 0.5, 0.8333, 0.4792], ["N", 0.5, 0.3333, 0.4792], ["N", 0.6667, 0.6667, 0.4792], ["N", 0.8333, 1.0, 0.4792], ["N", 0.6667, 0.1667, 0.4792], ["N", 0.8333, 0.5, 0.4792], ["N", 0.0, 0.8333, 0.4792], ["N", 1.0, 0.3333, 0.4792], ["Ga", 0.1667, 0.6667, 0.437], ["Ga", 0.3333, 1.0, 0.437], ["Ga", 0.1667, 0.1667, 0.437], ["Ga", 0.3333, 0.5, 0.437], ["Ga", 0.5, 0.8333, 0.437], ["Ga", 0.5, 0.3333, 0.437], ["Ga", 0.6667, 0.6667, 0.437], ["Ga", 0.8333, 1.0, 0.437], ["Ga", 0.6667, 0.1667, 0.437], ["Ga", 0.8333, 0.5, 0.437], ["Ga", 0.0, 0.8333, 0.437], ["Ga", 1.0, 0.3333, 0.437], ["N", 0.0, 0.5, 0.4232], ["N", 0.1667, 0.8333, 0.4232], ["N", 0.0, 0.0, 0.4232], ["N", 0.1667, 0.3333, 0.4232], ["N", 0.3333, 0.6667, 0.4232], ["N", 0.3333, 0.1667, 0.4232], ["N", 0.5, 0.5, 0.4232], ["N", 0.6667, 0.8333, 0.4232], ["N", 0.5, 0.0, 0.4232], ["N", 0.6667, 0.3333, 0.4232], ["N", 0.8333, 0.6667, 0.4232], ["N", 0.8333, 0.1667, 0.4232], ["Ga", 0.0, 0.5, 0.381], ["Ga", 0.1667, 0.8333, 0.381], ["Ga", 0.0, 0.0, 0.381], ["Ga", 0.1667, 0.3333, 0.381], ["Ga", 0.3333, 0.6667, 0.381], ["Ga", 0.3333, 0.1667, 0.381], ["Ga", 0.5, 0.5, 0.381], ["Ga", 0.6667, 0.8333, 0.381], ["Ga", 0.5, 0.0, 0.381], ["Ga", 0.6667, 0.3333, 0.381], ["Ga", 0.8333, 0.6667, 0.381], ["Ga", 0.8333, 0.1667, 0.381], ["N", 0.1667, 0.6667, 0.3672], ["N", 0.3333, 1.0, 0.3672], ["N", 0.1667, 0.1667, 0.3672], ["N", 0.3333, 0.5, 0.3672], ["N", 0.5, 0.8333, 0.3672], ["N", 0.5, 0.3333, 0.3672], ["N", 0.6667, 0.6667, 0.3672], ["N", 0.8333, 1.0, 0.3672], ["N", 0.6667, 0.1667, 0.3672], ["N", 0.8333, 0.5, 0.3672], ["N", 0.0, 0.8333, 0.3672], ["N", 1.0, 0.3333, 0.3672], ["H", 0.3333, 1.0, 0.3452], ["H", 0.1667, 0.1667, 0.3452], ["H", 0.3333, 0.5, 0.3452], ["H", 0.5, 0.8333, 0.3452], ["H", 0.6667, 0.6667, 0.3452], ["H", 0.6667, 0.1667, 0.3452], ["H", 0.8333, 0.5, 0.3452], ["H", 0.0, 0.8333, 0.3452], ["H", 1.0, 0.3333, 0.3452], ["Ga", 0.0038, 0.4983, 0.9994], ["Ga", 0.165, 0.8314, 0.9998], ["Ga", 0.9956, 0.9962, 0.9988], ["Ga", 0.1694, 0.3342, 0.9996], ["Ga", 0.3329, 0.6642, 0.0006], ["Ga", 0.3315, 0.1612, 0.001], ["Ga", 0.4957, 0.4957, 0.9977], ["Ga", 0.6657, 0.8354, 1.0], ["Ga", 0.4974, 0.9954, 0.9994], ["Ga", 0.6661, 0.3317, 0.0066], ["Ga", 0.831, 0.6658, 1.0], ["Ga", 0.8381, 0.1676, 0.0007], ["N", 0.1662, 0.666, 0.0139], ["N", 0.3327, 0.9961, 0.0144], ["N", 0.1645, 0.1632, 0.013], ["N", 0.3349, 0.4994, 0.0145], ["N", 0.4983, 0.832, 0.0143], ["N", 0.4991, 0.3316, 0.0141], ["N", 0.6629, 0.664, 0.0125], ["N", 0.8335, 0.9996, 0.0144], ["N", 0.6664, 0.1637, 0.0131], ["N", 0.8349, 0.4992, 0.0132], ["N", 0.9986, 0.8318, 0.0139], ["N", 0.002, 0.3338, 0.0147], ["Ga", 0.1671, 0.667, 0.0558], ["Ga", 0.333, 0.9989, 0.056], ["Ga", 0.1654, 0.1661, 0.0554], ["Ga", 0.3334, 0.5, 0.0559], ["Ga", 0.4996, 0.8328, 0.0559], ["Ga", 0.4982, 0.3337, 0.0566], ["Ga", 0.6654, 0.6662, 0.0551], ["Ga", 0.8338, 0.9996, 0.056], ["Ga", 0.6665, 0.1642, 0.0564], ["Ga", 0.8358, 0.5019, 0.0563], ["Ga", 0.0004, 0.8341, 0.0557], ["Ga", 0.001, 0.3338, 0.056], ["N", 0.0, 0.5, 0.0698], ["N", 0.1667, 0.8333, 0.0698], ["N", 0.0, 0.0, 0.0698], ["N", 0.1667, 0.3333, 0.0698], ["N", 0.3333, 0.6667, 0.0698], ["N", 0.3333, 0.1667, 0.0698], ["N", 0.5, 0.5, 0.0698], ["N", 0.6667, 0.8333, 0.0698], ["N", 0.5, 0.0, 0.0698], ["N", 0.6667, 0.3333, 0.0698], ["N", 0.8333, 0.6667, 0.0698], ["N", 0.8333, 0.1667, 0.0698], ["Ga", 0.0, 0.5, 0.112], ["Ga", 0.1667, 0.8333, 0.112], ["Ga", 0.0, 0.0, 0.112], ["Ga", 0.1667, 0.3333, 0.112], ["Ga", 0.3333, 0.6667, 0.112], ["Ga", 0.3333, 0.1667, 0.112], ["Ga", 0.5, 0.5, 0.112], ["Ga", 0.6667, 0.8333, 0.112], ["Ga", 0.5, 0.0, 0.112], ["Ga", 0.6667, 0.3333, 0.112], ["Ga", 0.8333, 0.6667, 0.112], ["Ga", 0.8333, 0.1667, 0.112], ["N", 0.1667, 0.6667, 0.1258], ["N", 0.3333, 1.0, 0.1258], ["N", 0.1667, 0.1667, 0.1258], ["N", 0.3333, 0.5, 0.1258], ["N", 0.5, 0.8333, 0.1258], ["N", 0.5, 0.3333, 0.1258], ["N", 0.6667, 0.6667, 0.1258], ["N", 0.8333, 1.0, 0.1258], ["N", 0.6667, 0.1667, 0.1258], ["N", 0.8333, 0.5, 0.1258], ["N", 0.0, 0.8333, 0.1258], ["N", 1.0, 0.3333, 0.1258], ["Ga", 0.1667, 0.6667, 0.168], ["Ga", 0.3333, 1.0, 0.168], ["Ga", 0.1667, 0.1667, 0.168], ["Ga", 0.3333, 0.5, 0.168], ["Ga", 0.5, 0.8333, 0.168], ["Ga", 0.5, 0.3333, 0.168], ["Ga", 0.6667, 0.6667, 0.168], ["Ga", 0.8333, 1.0, 0.168], ["Ga", 0.6667, 0.1667, 0.168], ["Ga", 0.8333, 0.5, 0.168], ["Ga", 0.0, 0.8333, 0.168], ["Ga", 1.0, 0.3333, 0.168], ["N", 0.0, 0.5, 0.1818], ["N", 0.1667, 0.8333, 0.1818], ["N", 0.0, 0.0, 0.1818], ["N", 0.1667, 0.3333, 0.1818], ["N", 0.3333, 0.6667, 0.1818], ["N", 0.3333, 0.1667, 0.1818], ["N", 0.5, 0.5, 0.1818], ["N", 0.6667, 0.8333, 0.1818], ["N", 0.5, 0.0, 0.1818], ["N", 0.6667, 0.3333, 0.1818], ["N", 0.8333, 0.6667, 0.1818], ["N", 0.8333, 0.1667, 0.1818], ["Ga", 0.0, 0.5, 0.224], ["Ga", 0.1667, 0.8333, 0.224], ["Ga", 0.0, 0.0, 0.224], ["Ga", 0.1667, 0.3333, 0.224], ["Ga", 0.3333, 0.6667, 0.224], ["Ga", 0.3333, 0.1667, 0.224], ["Ga", 0.5, 0.5, 0.224], ["Ga", 0.6667, 0.8333, 0.224], ["Ga", 0.5, 0.0, 0.224], ["Ga", 0.6667, 0.3333, 0.224], ["Ga", 0.8333, 0.6667, 0.224], ["Ga", 0.8333, 0.1667, 0.224], ["N", 0.1667, 0.6667, 0.2378], ["N", 0.3333, 1.0, 0.2378], ["N", 0.1667, 0.1667, 0.2378], ["N", 0.3333, 0.5, 0.2378], ["N", 0.5, 0.8333, 0.2378], ["N", 0.5, 0.3333, 0.2378], ["N", 0.6667, 0.6667, 0.2378], ["N", 0.8333, 1.0, 0.2378], ["N", 0.6667, 0.1667, 0.2378], ["N", 0.8333, 0.5, 0.2378], ["N", 0.0, 0.8333, 0.2378], ["N", 1.0, 0.3333, 0.2378], ["H", 0.3333, 1.0, 0.2598], ["H", 0.1667, 0.1667, 0.2598], ["H", 0.3333, 0.5, 0.2598], ["H", 0.5, 0.8333, 0.2598], ["H", 0.6667, 0.6667, 0.2598], ["H", 0.6667, 0.1667, 0.2598], ["H", 0.8333, 0.5, 0.2598], ["H", 0.0, 0.8333, 0.2598], ["H", 1.0, 0.3333, 0.2598], ["O", 0.7529, 0.1918, 0.7016], ["N", 0.0488, 0.2012, 0.6976], ["Ga", 0.0145, 0.1898, 0.8767], ["Ti", 0.3932, 0.1595, 0.7197], ["N", 0.801, 0.9616, 0.7011], ["O", 0.0734, 0.8446, 0.796], ["Ga", 0.4648, 0.0934, 0.7745], ["N", 0.4847, 0.5169, 0.7644], ["N", 0.3178, 0.992, 0.7454], ["O", 0.5724, 0.9491, 0.8509], ["O", 0.5623, 0.4875, 0.8666], ["O", 0.3005, 0.8255, 0.6901], ["Ga", 0.2006, 0.5415, 0.8731], ["Ti", 0.3272, 0.9697, 0.9387], ["O", 0.682, 0.9558, 0.9126], ["N", 0.1484, 0.8791, 0.8573], ["O", 0.0307, 0.353, 0.795], ["N", 0.7919, 0.4994, 0.7604], ["Ti", 0.6609, 0.1679, 0.6656], ["N", 0.9824, 0.5793, 0.7986], ["Ti", 0.1694, 0.6718, 0.935], ["Ti", 0.6615, 0.9511, 0.7809], ["O", 0.3563, 0.2903, 0.6894], ["O", 0.3274, 0.1114, 0.7953], ["Ti", 0.9764, 0.8005, 0.9408], ["O", 0.8396, 0.6664, 0.9605], ["Ti", 0.5103, 0.8334, 0.934], ["N", 0.5168, 0.0126, 0.6455], ["O", 0.72, 0.5943, 0.8128], ["O", 0.4828, 0.9841, 0.9597], ["Ti", 0.1753, 0.8651, 0.7198], ["O", 0.0433, 0.8848, 0.7429], ["Ga", 0.9583, 0.1626, 0.7872], ["Ti", 0.7249, 0.8111, 0.726], ["O", 0.3436, 0.1444, 0.962], ["O", 0.1314, 0.4974, 0.6848], ["O", 0.8839, 0.6726, 0.8603], ["N", 0.1861, 0.328, 0.6477], ["O", 0.0687, 0.671, 0.7443], ["Ti", 0.3517, 0.5115, 0.9358], ["O", 0.4975, 0.1327, 0.6889], ["O", 0.8379, 0.1375, 0.8636], ["Ti", 0.3559, 0.9873, 0.666], ["O", 0.0889, 0.0737, 0.8682], ["N", 0.3827, 0.6158, 0.8568], ["O", 0.3817, 0.5296, 0.703], ["O", 0.2921, 0.7788, 0.8196], ["Ga", 0.0239, 0.312, 0.6677], ["Ti", 0.7489, 0.3603, 0.7296], ["N", 0.6643, 0.3351, 0.6473], ["N", 0.1581, 0.8289, 0.9582], ["O", 0.8311, 0.4645, 0.6985], ["O", 0.3393, 0.3774, 0.9076], ["O", 0.1812, 0.8444, 0.6424], ["O", 0.0165, 0.6627, 0.9147], ["N", 0.2195, 0.0222, 0.6952], ["O", 0.9987, 0.5345, 0.6434], ["N", 0.4587, 0.4536, 0.958], ["Ga", 0.7084, 0.6485, 0.8504], ["O", 0.5755, 0.8138, 0.7441], ["O", 0.9299, 0.8578, 0.9081], ["N", 0.8308, 0.6688, 0.6468], ["O", 0.3454, 0.1557, 0.6435], ["Ti", 0.5865, 0.3398, 0.8803], ["N", 0.8002, 0.0377, 0.8076], ["O", 0.6656, 0.8748, 0.9618], ["O", 0.9312, 0.356, 0.7409], ["Ti", 0.3911, 0.3222, 0.7857], ["Ti", 0.9576, 0.8699, 0.8697], ["Ti", 0.3983, 0.2911, 0.9348], ["Ti", 0.0531, 0.5023, 0.7631], ["O", 0.0242, 0.4954, 0.96], ["O", 0.5528, 0.3077, 0.9187], ["Ti", 0.0332, 0.3391, 0.9409], ["O", 0.0402, 0.726, 0.6879], ["Ti", 0.2548, 0.057, 0.8703], ["O", 0.3377, 0.6655, 0.9606], ["O", 0.7934, 0.7569, 0.7609], ["N", 0.0097, 0.9973, 0.6496], ["N", 0.7785, 0.8361, 0.8583], ["O", 0.2374, 0.5731, 0.7598], ["N", 0.1775, 0.3516, 0.9593], ["O", 0.1607, 0.3553, 0.8643], ["N", 0.5441, 0.7562, 0.7982], ["O", 0.4822, 0.6759, 0.9175], ["O", 0.6681, 0.6697, 0.7012], ["Ga", 0.4529, 0.7756, 0.8316], ["O", 0.1672, 0.5086, 0.914], ["Ga", 0.8361, 0.0197, 0.9401], ["Ti", 0.3251, 0.503, 0.6664], ["O", 0.555, 0.3299, 0.7941], ["Ga", 0.8302, 0.506, 0.6614], ["Ga", 0.6421, 0.6573, 0.7855], ["O", 0.7674, 0.3963, 0.8799], ["Ti", 0.1586, 0.6613, 0.6707], ["N", 0.3368, 0.258, 0.7461], ["Ga", 0.8388, 0.9978, 0.6616], ["Ga", 0.7135, 0.1157, 0.8298], ["Ti", 0.1665, 0.158, 0.6765], ["Ga", 0.0079, 0.8273, 0.6596], ["O", 0.9775, 0.1762, 0.9157], ["O", 0.5748, 0.3757, 0.7154], ["N", 0.0622, 0.5594, 0.8544], ["N", 0.4975, 0.5059, 0.6474], ["Ti", 0.4522, 0.4323, 0.7259], ["O", 0.1013, 0.1281, 0.7829], ["O", 0.7761, 0.3066, 0.8213], ["Ti", 0.7451, 0.4428, 0.7974], ["N", 0.8442, 0.1737, 0.6486], ["Ti", 0.8745, 0.1413, 0.7182], ["Ti", 0.1242, 0.7474, 0.826], ["Ti", 0.3624, 0.4412, 0.8571], ["Ga", 0.6663, 0.6673, 0.6614], ["Ga", 0.9733, 0.4315, 0.8233], ["O", 0.8675, 0.1823, 0.9616], ["O", 0.9598, 0.9609, 0.9592], ["Ga", 0.711, 0.9471, 0.8732], ["O", 0.4428, 0.1902, 0.8618], ["N", 0.3303, 0.8222, 0.9183], ["Ti", 0.9497, 0.701, 0.7662], ["O", 0.3534, 0.3853, 0.8209], ["O", 0.3097, 0.6468, 0.6456], ["O", 0.8346, 0.0651, 0.7545], ["O", 0.6875, 0.8333, 0.6446], ["O", 0.6031, 0.1994, 0.748], ["Ga", 0.4228, 0.6553, 0.7644], ["Ti", 0.1621, 0.0106, 0.7734], ["Ga", 0.9336, 0.5625, 0.8808], ["O", 0.282, 0.0614, 0.9099], ["O", 0.5602, 0.0287, 0.7956], ["Ga", 0.491, 0.3303, 0.6601]]}, "definitions": "The barrier for holes is the channel's valence edge less the insulator's, and that for electrons is the insulator's conduction edge less the channel's. By our own rule, the glass's valence edge passes over one filled level for every 20 anions, which in oxides usually puts it 0.2 to 0.7 eV under the highest, and with nitrogen can put it further. Its conduction edge passes over up to as many empty levels that are spread over fewer than ten atoms.", "run_times": ["r²SCAN and HSE06 on the channel's crystal (4 atoms): 11 s on 16 vCPUs (Intel Xeon).", "melt, quench and vibrations of the glass with PET-MAD, 6 runs (115 atoms): 1,394 to 2,117 s each on 4 vCPUs (AMD EPYC, Intel Xeon).", "r²SCAN relaxation of the glass in the DFT code, 6 runs (115 atoms): 445 to 1,252 s each on 16 vCPUs (AMD EPYC, Intel Xeon).", "levels of the glass in the DFT code, once with HSE06 and twice with dielectric-dependent PBE0, 6 runs (115 atoms): 505 to 1,079 s each on 16 vCPUs (AMD EPYC, Intel Xeon).", "melt and quench of the insulator on the channel with PET-MAD, 10 runs (299 atoms): 1,449 to 1,948 s each on 16 vCPUs (AMD EPYC).", "r²SCAN relaxation of the stack in the DFT code, 10 runs (389 atoms): 359 to 1,301 s each on 16 vCPUs (AMD EPYC, Intel Xeon)."]}